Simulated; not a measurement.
{"formula": "MgHgSi2As4", "space_group": "I-4", "property": "thermal expansion", "method": {"name": "the quasi-harmonic approximation to first order (Grüneisen's relation), by finite displacements in r²SCAN", "program": "The DFT code for the forces and stresses, with our own scripts for the phonons and their sums", "known_error": "In our test of r²SCAN on 31 insulators without moments, mostly simple and all bonded in three dimensions, the mean coefficient near 300 K was typically 9% from the measured one, and nine in ten were within 20%, while the seven whose axes were compared, all uniaxial, were typically 1 × 10⁻⁶/K off along an axis and 4 at worst, which a crystal that expands more may exceed."}, "notes": ["The phonons are frozen waves at 3 special wavevectors, in supercells of up to 32 atoms, with the crystal pulled and pushed by up to 0.8%.", "The modes and the stiffness are kept as at 0 K, so above 300 K a real crystal's coefficient usually rises further than these do.", "The full quasi-harmonic approximation, which lets the crystal soften as it swells and here, as a simplification, takes each frequency as a straight line in the strain, tends to overshoot in insulators.", "The listed modes are at the volume of 0 K, and their Grüneisen parameters are for pressure from all sides. A single mode's is less sure than a group's, above all at a low frequency.", "Left out are defects, melting and other changes of phase, and any anharmonicity beyond the modes' shift with strain.", "A mean coefficient is over the directions, and at one temperature unless a range is named. The bulk moduli are Reuss's bound. Those at 0 and 300 K are the static lattice's at those temperatures' volumes, so they have only the softening that comes from swelling. The modes are grouped by frequency, and their Grüneisen parameters are weighted by heat capacity. Those, the thermal pressures and any compliances are at the volume of 0 K with zero-point motion, and the mean coefficient is the thermal pressure over three times the modulus there.", "Wavevectors q are in the reciprocal axes of the conventional cell.", "The values leave out spin–orbit coupling."], "caution": "The crystal's structure or ground state is in some doubt; see the notes after the results.", "values": {"mean_linear_expansion_at_300_K_1e-6_per_K": 6.0, "expansion_by_axis_at_300_K_1e-6_per_K": {"a": 8.9, "b": 8.9, "c": 0.1}, "thermal_pressure_by_axis_at_300_K_MPa_per_K": {"a": 1.3, "b": 1.3, "c": 0.94}, "compliances_at_0_K_per_TPa": {"S11 + S12": 11.8, "S13": -7.28, "S33": 20.7}, "mean_linear_expansion_by_temperature_1e-6_per_K": {"100 K": 2.2, "200 K": 4.9, "300 K": 6.0, "400 K": 6.4, "500 K": 6.6, "700 K": 6.8, "1000 K": 7.0, "1300 K": 7.0}, "mean_linear_expansion_from_300_to_1000_K_1e-6_per_K": 6.7, "fully_quasi_harmonic_expansion_at_300_K_1e-6_per_K": 6.1, "mean_gruneisen_parameter_at_300_K": 0.75, "mean_frequency_by_third_of_the_modes_cm-1": {"lowest": 73, "middle": 186, "highest": 359}, "gruneisen_parameter_by_third_of_the_modes": {"lowest": -0.1, "middle": 1.1, "highest": 1.4}, "part_of_mean_expansion_by_third_of_the_modes_1e-6_per_K": {"lowest": -0.4, "middle": 3.1, "highest": 3.3}, "thermal_pressure_at_300_K_MPa_per_K": 1.2, "zero_point_swelling_percent_of_volume": 0.45, "volume_at_300_K_Å3_per_atom": 23.85, "density_at_300_K_g_per_cm3": 5.05, "static_bulk_modulus_GPa": 67, "bulk_modulus_at_0_K_GPa": 66, "bulk_modulus_at_300_K_GPa": 65, "heat_capacity_at_constant_pressure_at_300_K_J_per_K_mol_atoms": 22.6, "specific_heat_at_300_K_J_per_g_K": 0.311, "calculated_wavevectors": [{"at": "q = (1/4, 1/4, 1/2)", "percent_of_zone": 50.0, "modes_as_cm-1_and_gruneisen_parameter": [[34, -0.4], [36, -0.2], [45, 0.0], [66, -0.7], [73, -0.1], [95, -0.6], [115, 0.1], [121, 0.2], [141, 0.8], [153, 1.2], [161, 1.4], [173, 1.01], [185, 0.98], [196, 1.24], [211, 1.27], [271, 1.43], [292, 1.75], [301, 1.65], [362, 1.35], [369, 1.43], [374, 1.35], [381, 1.36], [392, 1.18], [401, 1.13]]}, {"at": "q = (1/4, 1/4, 0)", "percent_of_zone": 25.0, "modes_as_cm-1_and_gruneisen_parameter": [[34, -0.4], [37, 0.5], [48, 0.2], [58, -0.8], [79, 0.3], [95, 0.0], [109, 0.4], [122, 0.1], [132, 0.3], [150, 1.1], [163, 1.2], [177, 1.03], [191, 0.98], [196, 1.13], [214, 1.27], [270, 1.43], [291, 1.75], [302, 1.62], [360, 1.36], [369, 1.42], [373, 1.38], [379, 1.34], [388, 1.22], [396, 1.17]]}, {"at": "q = (1/4, 1/4, 1)", "percent_of_zone": 25.0, "modes_as_cm-1_and_gruneisen_parameter": [[37, -0.3], [40, 0.2], [45, 0.6], [74, -1.0], [83, -0.7], [99, -0.2], [101, 0.0], [116, -0.2], [152, 1.2], [156, 1.4], [158, 1.0], [170, 1.03], [179, 1.04], [195, 1.29], [209, 1.28], [273, 1.42], [292, 1.75], [300, 1.67], [364, 1.39], [372, 1.46], [375, 1.3], [379, 1.34], [396, 1.15], [401, 1.13]]}]}, "structure": {"cell": {"a": 5.901, "c": 10.878}, "sites": [["Mg", "2a", 0, 0, 0], ["Hg", "2c", 0, 0.5, 0.25], ["Si", "2b", 0, 0, 0.5], ["Si", "2d", 0, 0.5, 0.75], ["As", "8g", 0.2115, 0.2543, 0.6225]], "relaxed_in": "r²SCAN", "starting_structure": "a calculated one from the Open Quantum Materials Database"}, "ground_state": {"method": "r²SCAN", "program": "dft", "energy_above_hull_meV_per_atom": 17, "magnetic_order": "none"}, "notes_on_the_results": {"notes": ["As a check, a set that samples the zone more coarsely (2 special wavevectors, in supercells of up to 16 atoms) gives a mean coefficient of 5.9 × 10⁻⁶/K and a mean Grüneisen parameter of 0.74, both at 300 K. Along an axis the two sets' coefficients differ by up to 0.2 × 10⁻⁶/K. Both sets were chosen by the learned potentials PET-OMAD and PET-MAD, which give −5.5 and 6.3 × 10⁻⁶/K for the mean coefficient at 300 K, on structures that the potentials relaxed and DFT didn't.", "In the coarser set of wavevectors, the Grüneisen parameters of the groups of modes differ by up to 0.04, and their mean frequencies by up to 3%.", "Modes with a negative Grüneisen parameter cancel 10% of what the rest adds to the mean coefficient. In the coarser set that share is 12%.", "In DFT the crystal has no imaginary mode at the wavevectors that were calculated for these numbers, near the volume that zero-point motion gives it. It is stable throughout the zone in the learned potentials PET-OMAD, PET-MAD and PET-OMat, on structures that the potentials relaxed and DFT didn't.", "A separate calculation of its harmonic spectrum, by frozen waves, found no imaginary mode at its own wavevectors.", "The remaining notes are on the crystal's structure and ground state.", "Without spin–orbit coupling, a narrow gap in r²SCAN of a compound of Sb, Te, Hg or Tl can be too wide as well as too narrow."]}, "run_times": {"this_property": ["The learned potential PET-OMAD, relaxation, and quasi-harmonic phonons in supercells (8-atom unit cell): 89 s on 4 vCPUs (Intel Xeon).", "The learned potential PET-MAD, relaxation, and quasi-harmonic phonons in supercells (8-atom unit cell): 2.1 min on 4 vCPUs (Intel Xeon).", "The learned potential PET-OMat, relaxation, and quasi-harmonic phonons in supercells (8-atom unit cell): 91 s on 4 vCPUs (Intel Xeon).", "r²SCAN single point, 143 runs: from 6 s (8 atoms, 128 k-points) to 4.2 min (32 atoms, 32 k-points) on 4 vCPUs, summing to 3.6 h.", "r²SCAN single point, 213 runs: from 10 s (16 atoms, 60 k-points) to 2.9 min (32 atoms, 36 k-points) on 16 vCPUs, summing to 88 min.", "Together these used 38 vCPU-hours."]}}